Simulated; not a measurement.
{"formula": "CsV2O4(IO3)3", "space_group": "Ima2", "property": "band gap", "method": {"name": "HSE06, without phonons or spin–orbit coupling, but for the values that name the coupling", "program": "dft", "known_error": "In our tests on 25 oxides of early transition metals to which it gave 2 to 4 eV, HSE06 missed the measured gap, mostly an edge of absorption, by 0.4 eV on average, and was usually too wide."}, "notes": ["HSE06's band edges were sought on its k-mesh, at points where the ground state's bands lie at or near their edges, and where its own levels pointed to a narrower gap. So a place that symmetry doesn't fix is usually taken from those bands, and is only rough.", "The change that spin–orbit coupling makes to the gap is from HSE06 made self-consistent with it.", "Coordinates of k are in the reciprocal axes of the conventional cell."], "values": {"band_gap_eV": 2.71, "gap_type": "direct", "valence_top_at": "near k = (0.83, 0, 0)", "conduction_bottom_at": "near k = (0.83, 0, 0)", "least_direct_gap_eV": 2.71, "band_gap_with_spin_orbit_eV": 2.71, "least_direct_gap_with_spin_orbit_eV": 2.71}, "structure": {"cell": {"a": 13.883, "b": 10.477, "c": 8.155}, "sites": [["Cs", "4b", 0.25, 0.1087, 0.0002], ["V", "8c", 0.129, 0.0169, 0.492], ["I", "4b", 0.25, 0.7312, 0.2198], ["I", "8c", 0.0075, 0.2446, 0.2661], ["O", "4a", 0, 0, 0.5299], ["O", "4b", 0.25, 0.5134, 0.9119], ["O", "4b", 0.25, 0.6718, 0.4256], ["O", "8c", 0.0198, 0.1662, 0.9524], ["O", "8c", 0.0979, 0.6454, 0.8082], ["O", "8c", 0.1041, 0.123, 0.3005], ["O", "8c", 0.1517, 0.1276, 0.6227], ["O", "8c", 0.1491, 0.6286, 0.1467]], "relaxed_in": "r²SCAN", "starting_structure": "a measured one from the Crystallography Open Database"}, "ground_state": {"method": "r²SCAN", "program": "dft", "energy_above_hull_meV_per_atom": 0, "band_gap_eV": 1.78, "band_gap_with_spin_orbit_eV": 1.78, "magnetic_order": "none"}, "run_times": {"this_property": ["HSE06 single point with band energies (38 atoms, 3×3×3 k-mesh, bands at 7 k-points): 51 s on 32 vCPUs (AMD EPYC).", "HSE06 single point with band energies (38 atoms, 2×2×2 k-mesh, bands at 2 k-points): 33 s on 16 vCPUs (AMD EPYC).", "HSE06+SOC single point with band energies (38 atoms, 2×2×2 k-mesh, bands at 2 k-points): 1.8 min on 32 vCPUs (AMD EPYC).", "Together these used 94 vCPU-minutes."]}}